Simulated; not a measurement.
{"material": "amorphous SiO₂/largely crystalline HfO₂ with an oxide layer of 50% Al and 50% P", "family": "dipole layers between amorphous silica and largely crystalline hafnia", "design": {"dopant": "P", "codopant": "Al", "share": 50}, "added_cations_1e14_per_cm2": {"Al": 3.63, "P": 3.63}, "method": "Learned potentials made this structure. NEP89 quenched the two films, and PET-MAD relaxed them, and then, with every mass set to 25 u, melted the middle of the stack at 5000 K, held it at 3200 K for 4.5 ps, cooled it to 1400 K in 9 ps and then to 100 K, and relaxed it. r²SCAN at 500 eV (PAW, Γ point, dipole correction) then relaxed it for up to 12 steps, towards 0.12 eV/Å. Atoms tagged 0 stayed where the potentials put them, and those tagged 2 moved as one body. The undoped stacks' and crystalline oxides' values were calculated beforehand in the DFT code, with the same PAW files. A threshold shift is the vacuum step of a blank, which is the same stack with a layer of HfO₂, less this stack's. In trials with P alone, no chain of bonds joined the silica to the hafnia in 3 of 16 cells. The shift of such a cell is that of two separate faces with the oxide between them, and not of a bonded gate stack.", "check_against_measurements": "This method missed its check: for six elements, differences between mean shifts were 0.32 V off, where 0.25 was allowed and predicting no change gives 0.44. That supports a large change's direction, and not its size. The other quantities are unchecked. Measured with Al alone, in other stacks: +40 mV for each 10¹⁴/cm² (Suarez-Segovia et al., IEEE Electron Device Letters), and +0.12 V for 0.56 nm of its oxide (Zheng et al., IEEE Transactions on Electron Devices, 2022). No measured shift was compared for P.", "limits": "There is no silicon channel, gate metal or fixed charge, and the layer was put at the interface by hand. The potentials have no explicit long-range electrostatics. PET-MAD's energies favour large dipoles more than r²SCAN's do, so it probably exaggerates differences between layers. The slab's free faces can set its gap. The melt's height is fixed by an assumed volume for each oxide, which the added thickness mostly repeats.", "note": "This is one small glass. Its step scatters from glass to glass by 0.6 to 1.2 V, depending on the layer, so only the mean of many is a prediction. A state's shares are as the DFT code divides it among the atoms, and another division would give other shares.", "zero_of_the_shifts": "The blank only adds HfO₂ to HfO₂, which should shift nothing, yet its vacuum step lies 0.26 ± 0.05 V from that of the stack with no layer, for an unknown cause. So the zero of these shifts is unsure by about that much, and those from the blank were mostly more negative than the measured ones. This layer's mean shift is negative from the blank and positive from the stack with no layer, so the calculation doesn't show which way it moves a threshold.", "threshold_shift_of_all_cells_V": {"mean": -0.025, "standard_error": 0.11, "cells": 124, "mean_from_the_stack_with_no_layer": 0.246}, "r2SCAN": {"vacuum_step_hafnia_less_silica_eV": -3.464, "slab_gap_eV": 0.863, "highest_filled_state_shares": {"Si": 0.07, "O": 0.93, "Hf": 0.0, "P": 0.0, "Al": 0.0}, "lowest_empty_state_shares": {"Si": 0.0, "O": 0.39, "Hf": 0.61, "P": 0.0, "Al": 0.0}, "threshold_shift_V": 1.551, "largest_force_left_eV_per_angstrom": 0.084, "dopants": {"Al": {"effective_coordination_number": 4.04, "oxygen_bond_angstrom": 1.785, "share_of_its_oxygens_on_Si": 0.19, "share_of_its_oxygens_on_Hf": 0.5}, "P": {"effective_coordination_number": 3.89, "oxygen_bond_angstrom": 1.531, "share_of_its_oxygens_on_Si": 0.27, "share_of_its_oxygens_on_Hf": 0.33}}, "Si_O_Si_bridges": 43, "oxygens_on_one_Si": 9, "O_O_bonds": 0}, "structure_from_the_learned_potentials": {"cell_angstrom": [10.5, 10.5, 29.0], "elements": "Si Si O O O O Si Si O Si Si Si O O Si O O O O O Si Si Si O Si Si O O Si Si O Si O O O O O Si Si O O O O O O O O O O O Si O Si O O O Si O O O Si O O O O O O O O Si Si O O O O O O O O Hf Hf O Hf Hf O O Hf O O Hf Hf O O O Hf O O O O O O O Hf O O Hf Hf Hf Hf O O Hf Hf O O O Hf Hf O O O O O O Hf O O Hf Hf O O O O Hf O O Hf O O O Hf O Hf O P O P O O Al P O P O O Al Al O O O Al O O O O O O O", "tags": "010100010111011111010101011000001110111100011011101101011010000110011010122222112222222112211212121211111112222112212221112122121212211111221111111111111111111111111111", "positions_angstrom": [[0.085, 1.847, 6.08], [1.595, 6.113, 9.265], [5.733, 1.923, 8.742], [4.732, 9.878, 10.992], [9.48, 2.924, 5.449], [9.494, 8.159, 6.02], [8.336, 3.964, 6.076], [0.26, 9.688, 9.529], [6.788, 7.422, 5.79], [7.018, 6.484, 11.886], [6.87, 1.592, 9.807], [3.198, 2.852, 11.271], [6.843, 3.628, 5.501], [1.42, 9.347, 10.645], [4.28, 0.077, 12.372], [7.921, 6.702, 10.558], [2.896, 9.801, 12.851], [9.365, 8.981, 9.937], [8.656, 5.58, 5.971], [0.292, 10.28, 13.054], [0.212, 9.227, 6.371], [0.916, 6.604, 11.517], [4.4, 2.756, 8.347], [3.531, 4.089, 12.18], [8.275, 7.118, 6.452], [8.169, 7.971, 9.542], [2.254, 5.991, 10.858], [4.267, 8.167, 5.008], [3.259, 9.254, 5.759], [3.869, 7.798, 8.127], [1.657, 8.867, 5.648], [5.261, 3.991, 5.762], [9.669, 1.868, 12.001], [0.203, 6.769, 10.054], [7.126, 9.32, 15.386], [4.216, 2.88, 5.137], [3.862, 1.564, 12.003], [6.79, 0.023, 14.395], [9.625, 0.904, 13.268], [3.7, 3.106, 9.743], [1.594, 2.156, 5.531], [10.28, 0.24, 5.884], [2.362, 7.375, 8.555], [4.72, 7.769, 9.492], [6.234, 5.153, 12.201], [8.092, 7.309, 8.072], [8.265, 1.544, 9.034], [7.342, 6.344, 16.25], [9.941, 3.314, 9.912], [3.715, 9.208, 7.329], [0.163, 2.119, 10.748], [6.922, 9.024, 9.749], [5.203, 6.975, 5.688], [10.46, 5.588, 12.473], [8.313, 3.641, 7.656], [6.002, 7.754, 11.886], [5.576, 8.609, 10.549], [0.012, 2.103, 7.681], [1.401, 4.867, 8.363], [4.516, 6.73, 7.127], [3.172, 1.799, 5.808], [5.078, 5.465, 5.062], [3.427, 1.845, 7.419], [1.08, 7.818, 12.605], [1.605, 2.548, 11.253], [3.462, 0.288, 5.251], [4.916, 3.97, 7.374], [0.198, 0.781, 9.829], [6.668, 1.518, 11.31], [9.313, 2.744, 8.55], [1.445, 9.385, 12.275], [0.502, 9.185, 7.989], [0.51, 9.371, 19.395], [4.328, 4.238, 22.179], [1.851, 2.483, 23.936], [4.66, 5.988, 23.99], [9.91, 2.481, 23.991], [1.851, 5.986, 23.937], [2.91, 2.396, 20.222], [9.528, 2.485, 18.594], [3.217, 9.485, 22.463], [7.1, 9.487, 23.935], [5.805, 7.734, 23.565], [0.553, 4.23, 23.566], [4.327, 0.736, 22.18], [1.8, 7.736, 21.978], [0.552, 7.732, 23.565], [3.358, 7.727, 18.531], [0.308, 2.415, 20.179], [0.556, 0.731, 23.566], [8.468, 9.484, 22.463], [4.313, 2.226, 16.283], [8.683, 7.812, 18.436], [9.58, 0.733, 22.178], [3.974, 2.35, 18.302], [7.05, 7.732, 21.978], [2.996, 0.528, 18.309], [1.851, 9.483, 23.936], [0.452, 6.077, 20.237], [7.102, 5.987, 23.938], [0.065, 4.231, 18.44], [2.921, 9.488, 20.345], [6.854, 4.457, 19.921], [2.796, 4.11, 18.307], [5.474, 0.985, 18.729], [1.718, 7.724, 19.795], [1.513, 4.162, 19.892], [3.216, 5.988, 22.464], [5.802, 0.734, 23.566], [4.659, 9.484, 23.99], [7.098, 2.483, 23.935], [0.696, 7.603, 16.032], [9.598, 6.06, 18.789], [9.91, 5.982, 23.988], [1.8, 4.235, 21.98], [5.224, 3.822, 19.019], [8.467, 2.481, 22.464], [8.467, 5.982, 22.463], [4.657, 2.488, 23.992], [8.249, 9.493, 20.402], [0.772, 6.939, 17.867], [4.176, 5.956, 14.094], [9.578, 4.23, 22.18], [7.959, 2.534, 20.134], [3.217, 2.487, 22.463], [7.05, 0.734, 21.979], [0.356, 1.07, 18.089], [5.802, 4.236, 23.567], [1.572, 0.694, 19.789], [7.047, 4.236, 21.98], [8.216, 6.041, 20.365], [1.8, 0.737, 21.978], [9.578, 7.733, 22.176], [7.104, 7.893, 19.73], [8.058, 4.563, 18.305], [5.799, 6.213, 19.593], [7.092, 0.569, 19.862], [5.274, 3.288, 14.168], [4.328, 7.736, 22.177], [9.91, 9.482, 23.99], [4.406, 9.526, 18.787], [2.946, 5.867, 20.281], [4.098, 5.709, 18.585], [6.042, 8.466, 17.943], [9.444, 5.816, 13.593], [10.41, 9.265, 16.511], [9.974, 3.411, 15.079], [6.496, 1.402, 15.301], [2.55, 7.386, 15.384], [4.826, 4.644, 13.097], [3.964, 6.746, 15.362], [8.996, 3.43, 16.302], [5.562, 2.63, 15.486], [9.982, 6.587, 14.783], [9.952, 1.962, 14.537], [7.621, 4.69, 16.577], [9.896, 9.954, 18.042], [9.04, 4.36, 14.065], [6.308, 3.606, 16.398], [0.779, 4.025, 15.291], [6.56, 7.936, 16.278], [8.192, 6.548, 13.119], [8.175, 0.295, 13.571], [8.463, 0.582, 18.346], [5.438, 10.387, 13.502], [4.122, 5.813, 16.584], [5.725, 9.433, 20.245], [4.957, 7.881, 15.496]]}, "structure_after_r2SCAN": {"cell_angstrom": [10.5, 10.5, 29.0], "elements": "Si Si O O O O Si Si O Si Si Si O O Si O O O O O Si Si Si O Si Si O O Si Si O Si O O O O O Si Si O O O O O O O O O O O Si O Si O O O Si O O O Si O O O O O O O O Si Si O O O O O O O O Hf Hf O Hf Hf O O Hf O O Hf Hf O O O Hf O O O O O O O Hf O O Hf Hf Hf Hf O O Hf Hf O O O Hf Hf O O O O O O Hf O O Hf Hf O O O O Hf O O Hf O O O Hf O Hf O P O P O O Al P O P O O Al Al O O O Al O O O O O O O", "tags": "010100010111011111010101011000001110111100011011101101011010000110011010122222112222222112211212121211111112222112212221112122121212211111221111111111111111111111111111", "positions_angstrom": [[0.085, 1.847, 6.08], [1.707, 6.035, 9.251], [5.733, 1.923, 8.742], [4.791, 9.773, 11.054], [9.48, 2.924, 5.449], [9.494, 8.159, 6.02], [8.336, 3.964, 6.076], [0.294, 9.644, 9.525], [6.788, 7.422, 5.79], [7.104, 6.369, 11.833], [6.863, 1.637, 9.82], [3.194, 2.764, 11.262], [6.843, 3.628, 5.501], [1.469, 9.284, 10.627], [4.278, -0.011, 12.388], [8.022, 6.633, 10.544], [2.911, 9.684, 12.871], [9.428, 8.906, 9.979], [8.656, 5.58, 5.971], [0.301, 10.167, 12.991], [0.212, 9.227, 6.371], [0.993, 6.509, 11.49], [4.4, 2.756, 8.347], [3.532, 3.992, 12.185], [8.275, 7.118, 6.452], [8.221, 7.927, 9.547], [2.377, 5.993, 10.874], [4.267, 8.167, 5.008], [3.259, 9.254, 5.759], [3.869, 7.798, 8.127], [1.657, 8.867, 5.648], [5.261, 3.991, 5.762], [9.681, 1.819, 11.97], [0.275, 6.644, 10.046], [7.258, 9.298, 15.338], [4.216, 2.88, 5.137], [3.826, 1.454, 11.994], [6.856, -0.058, 14.298], [9.61, 0.76, 13.144], [3.718, 3.049, 9.764], [1.594, 2.156, 5.531], [10.28, 0.24, 5.884], [2.362, 7.375, 8.555], [4.743, 7.738, 9.485], [6.342, 5.011, 12.079], [8.092, 7.309, 8.072], [8.266, 1.556, 9.067], [7.625, 6.313, 16.205], [9.959, 3.297, 9.912], [3.715, 9.208, 7.329], [0.176, 2.083, 10.715], [6.974, 8.955, 9.806], [5.203, 6.975, 5.688], [10.557, 5.443, 12.441], [8.313, 3.641, 7.656], [6.065, 7.619, 11.881], [5.62, 8.513, 10.564], [0.012, 2.103, 7.681], [1.611, 4.748, 8.427], [4.516, 6.73, 7.127], [3.172, 1.799, 5.808], [5.078, 5.465, 5.062], [3.427, 1.845, 7.419], [1.094, 7.725, 12.612], [1.602, 2.489, 11.267], [3.462, 0.288, 5.251], [4.916, 3.97, 7.374], [0.215, 0.731, 9.828], [6.648, 1.555, 11.322], [9.313, 2.744, 8.55], [1.476, 9.286, 12.242], [0.502, 9.185, 7.989], [0.647, 9.268, 19.285], [4.448, 4.178, 22.009], [1.971, 2.422, 23.767], [4.78, 5.927, 23.821], [10.03, 2.42, 23.822], [1.971, 5.925, 23.768], [3.046, 2.335, 20.068], [9.675, 2.36, 18.396], [3.337, 9.424, 22.294], [7.22, 9.426, 23.766], [5.925, 7.673, 23.396], [0.674, 4.169, 23.397], [4.448, 0.675, 22.01], [1.92, 7.675, 21.808], [0.673, 7.671, 23.395], [3.516, 7.659, 18.38], [0.458, 2.339, 19.993], [0.676, 0.67, 23.397], [8.588, 9.423, 22.294], [4.516, 2.178, 16.165], [8.926, 7.906, 18.311], [9.7, 0.672, 22.009], [4.106, 2.294, 18.145], [7.17, 7.671, 21.808], [3.123, 0.473, 18.138], [1.971, 9.422, 23.767], [0.58, 6.035, 20.035], [7.222, 5.926, 23.768], [0.184, 4.167, 18.304], [3.069, 9.426, 20.178], [7.012, 4.404, 19.739], [2.934, 4.057, 18.155], [5.585, 0.927, 18.603], [1.866, 7.653, 19.613], [1.639, 4.095, 19.716], [3.337, 5.926, 22.294], [5.923, 0.673, 23.396], [4.779, 9.423, 23.821], [7.218, 2.422, 23.766], [0.872, 7.562, 15.797], [9.755, 6.018, 18.568], [10.031, 5.921, 23.819], [1.92, 4.174, 21.811], [5.379, 3.757, 18.856], [8.587, 2.42, 22.295], [8.588, 5.921, 22.294], [4.777, 2.427, 23.822], [8.374, 9.444, 20.256], [0.923, 6.869, 17.639], [4.359, 5.812, 13.996], [9.698, 4.169, 22.01], [8.102, 2.465, 19.968], [3.337, 2.426, 22.294], [7.17, 0.673, 21.81], [0.442, 0.909, 17.96], [5.922, 4.175, 23.398], [1.684, 0.608, 19.594], [7.168, 4.175, 21.811], [8.378, 6.007, 20.174], [1.92, 0.676, 21.809], [9.698, 7.672, 22.007], [7.251, 7.844, 19.562], [8.192, 4.521, 18.144], [5.945, 6.152, 19.48], [7.218, 0.524, 19.692], [5.398, 3.129, 13.98], [4.449, 7.675, 22.007], [10.03, 9.421, 23.821], [4.544, 9.471, 18.632], [3.076, 5.806, 20.131], [4.259, 5.641, 18.455], [6.202, 8.374, 17.812], [9.538, 5.656, 13.548], [10.561, 9.165, 16.375], [10.063, 3.182, 14.96], [6.697, 1.356, 15.195], [2.769, 7.29, 15.28], [4.93, 4.501, 12.951], [4.174, 6.639, 15.229], [9.182, 3.303, 16.262], [5.741, 2.568, 15.317], [10.112, 6.376, 14.765], [9.841, 1.732, 14.5], [7.822, 4.621, 16.405], [9.904, 9.674, 17.949], [9.107, 4.201, 14.036], [6.477, 3.616, 16.153], [0.93, 3.672, 15.055], [6.758, 7.861, 16.152], [8.276, 6.387, 13.104], [8.166, 0.106, 13.353], [8.563, 0.47, 18.195], [5.417, 10.334, 13.557], [4.349, 5.74, 16.48], [5.862, 9.36, 20.087], [5.194, 7.75, 15.33]]}, "run_times": ["melt and quench of 2 cells with the learned potential PET-MAD, 64 runs (168 atoms): 2,604 to 7,128 s each on 4 vCPUs (AMD EPYC, Intel Xeon).", "r²SCAN relaxation, 127 runs (168 atoms): 114 to 1,436 s each on 16 vCPUs (AMD EPYC, Intel Xeon).", "HSE06 single point, 4 runs (168 atoms): 409 to 771 s each on 16 vCPUs (AMD EPYC, Intel Xeon)."]}